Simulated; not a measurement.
{"formula": "LaVO4", "space_group": "P2_1/c", "property": "the gap in a hybrid made for molecules, with unscreened exchange at long range", "method": {"name": "a long-range corrected hybrid, starting from the crystal as relaxed in r²SCAN", "program": "dft", "settings": {"hybrid": "LC-wPBE"}, "run_in": "LC-ωPBE", "as_run": ["The DFT code calculated the crystal as relaxed in r²SCAN, with no atom moved, in LC-ωPBE, which has no exact exchange at short range and 100% at long range, on PBE."], "in_general": "CAM-B3LYP (Yanai et al., 2004) and LC-ωPBE (Vydrov and Scuseria, 2006) lack a crystal's screening. Spin–orbit coupling and zero-point motion are left out. Allowing for those, in our tests CAM-B3LYP's gaps were 1 to 3 eV too wide in semiconductors and main-group oxides, and LC-ωPBE's 4 to 5, reaching 5 and 7 with partly filled d shells. CAM-B3LYP was within about 1 eV in alkali halides and alkaline-earth fluorides. The DFT code gives the levels and the moments. Our own scripts find the band edges, taking levels between the k-mesh's points from a like hybrid of shorter range."}, "notes": ["The DFT code calculated the crystal as relaxed in r²SCAN, with no atom moved, in LC-ωPBE, which has no exact exchange at short range and 100% at long range, on PBE."], "values": {"band_gap_by_LC-ωPBE_in_eV": 10.71}, "structure": {"cell": {"a": 6.724, "b": 7.29, "c": 8.4, "beta": 125.73}, "sites": [["La", "4e", 0.1756, 0.1564, 0.2781], ["V", "4e", 0.3138, 0.6649, 0.1988], ["O", "4e", 0.1116, 0.6562, 0.6141], ["O", "4e", 0.1814, 0.0016, 0.7541], ["O", "4e", 0.3424, 0.6054, 0.0181], ["O", "4e", 0.391, 0.2202, 0.1183]], "relaxed_in": "r²SCAN", "starting_structure": "a measured one from the Crystallography Open Database"}, "notes_on_the_results": {"notes": ["Band gap (LC-ωPBE): 10.71 eV, indirect, from the zone-boundary point k = (0.5, 0, 0) to a point near k = (0.5, 0.38, 0). The least direct gap is 10.84 eV, at a point near k = (0.33, 0.11, 0.2). r²SCAN's own gap is 3.94 eV, and its least direct gap is 4.03 eV. Here k is in the reciprocal axes of the conventional cell."]}, "run_times": {"this_calculation": ["LC-ωPBE single point (24 atoms, 20 k-points): 2.8 min on 16 vCPUs (AMD EPYC).", "The DFT code, double-range-separated hybrid single point with band energies (24 atoms, 20 k-points, bands at 8 k-points): 3.1 min on 16 vCPUs (AMD EPYC).", "Together these used 95 vCPU-minutes."]}}